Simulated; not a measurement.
{"formula": "RbSnO(AsO4)", "space_group": "Pna2_1", "property": "Mössbauer parameters", "of": {"nucleus": "119Sn"}, "method": {"name": "r²SCAN", "program": "dft", "known_error": "In our tests its isomer shifts missed 27 measured ones by 0.12 mm/s on average, and its splittings were typically a quarter off, and too large for tin(II)."}, "notes": ["The parameters are for atoms at rest. Velocities are for the γ ray of 23.87 keV. The splitting has the sign of eQVzz, for the excited level's tabulated quadrupole moment Q of −132 mb (Stone, IAEA, INDC(NDS)-0833, 2021). A site's number counts its element's sites in the structure's order.", "The isomer shift is against CaSnO₃ or SnO₂, from the density at the nucleus by a straight line that is fitted to the measured shifts of 27 sites. How well it ranks similar crystals hasn't been tested.", "Spin–orbit coupling is left out, which can move the gradients at and beside Sn. In our tests it moved some heavy elements' by next to nothing, and Bi's in Bi₂Se₃ by over half.", "The remaining notes are on the crystal's structure and ground state.", "The gap in r²SCAN is typically 20 to 30% too narrow, by our tests."], "values": {"sites": {"Sn1": {"isomer_shift_mm_per_s": 0.04, "quadrupole_splitting_mm_per_s": -1.16, "Vzz_1e21_V_per_m2": 13.1, "asymmetry": 0.61, "Vzz_axis": "towards a neighbouring O"}, "Sn2": {"isomer_shift_mm_per_s": 0.08, "quadrupole_splitting_mm_per_s": 1.61, "Vzz_1e21_V_per_m2": -18.7, "asymmetry": 0.48, "Vzz_axis": "towards a neighbouring O"}}, "mean_isomer_shift_mm_per_s": 0.06}, "structure": {"cell": {"a": 13.639, "b": 6.812, "c": 10.98}, "sites": [["Rb", "4a", 0.1116, 0.1889, 0], ["Rb", "4a", 0.122, 0.7788, 0.2544], ["Sn", "4a", 0.1257, 0.4996, 0.5629], ["Sn", "4a", 0.2492, 0.7541, 0.8122], ["As", "4a", 0.0019, 0.6674, 0.8142], ["As", "4a", 0.1764, 0.0029, 0.5609], ["O", "4a", 0.0114, 0.4887, 0.4329], ["O", "4a", 0.0127, 0.5241, 0.6885], ["O", "4a", 0.0974, 0.1897, 0.2908], ["O", "4a", 0.0987, 0.8169, 0.8367], ["O", "4a", 0.103, 0.1964, 0.5895], ["O", "4a", 0.1034, 0.8079, 0.5325], ["O", "4a", 0.222, 0.4689, 0.4284], ["O", "4a", 0.2293, 0.5475, 0.6863], ["O", "4a", 0.2444, 0.467, 0.1768], ["O", "4a", 0.248, 0.5307, 0.9399]], "relaxed_in": "r²SCAN", "starting_structure": "a calculated one from the Materials Project"}, "ground_state": {"method": "r²SCAN", "program": "dft", "energy_above_hull_meV_per_atom": 0, "magnetic_order": "none"}, "notes_on_the_results": {"notes": ["By Löwdin's projections, Sn1's valence shell holds 0.80 s and 1.44 p electrons, of which the p orbital along the axis of Vzz holds 0.47 electrons, and the two across it 0.49 each on average; Sn2's valence shell holds 0.81 s and 1.44 p electrons, of which the p orbital along the axis of Vzz holds 0.49 electrons, and the two across it 0.48 each on average. These counts move charge from anions to cations, so they compare only between sites with like neighbours, and to about 0.03 electron. In our tests an imbalance of under 0.2 electron followed the gradient poorly. In a few test crystals an s electron was worth about +3.6 mm/s of shift, and a p electron −0.4."]}, "run_times": {"this_property": ["r²SCAN single point with electric field gradients (64 atoms, 54 k-points): 67 s on 16 vCPUs (Intel Xeon).", "r²SCAN single point (64 atoms, 54 k-points): 70 s on 16 vCPUs (AMD EPYC).", "Together these used 37 vCPU-minutes."]}}